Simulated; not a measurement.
{"formula": "Cu2GaAlO2(AsO4)2", "space_group": "P2_1", "property": "magnetic ground state among collinear orders", "method": {"name": "r²SCAN", "program": "dft", "known_error": "On insulators without a U in our tests, it told rightly whether a magnet has a net moment or is an antiferromagnet in 124 of 135, missed measured ordered moments by 0.4 μB on average, and gave an order to 9 of 22 that really have none. Its competing phases and elements may have used any of our builds. Put on one zero, their energies agreed within 0.13 meV per atom in nine of ten, but about one magnetic run in fifty ended in another state."}, "notes": ["The moments are spins alone, and a site's is that within a sphere whose radius is about 0.4 of its atom's shortest bond.", "A label such as Cu1 counts that element's sites, in the structure's order."], "caution": "Some of these results are doubtful; see the notes after them.", "values": {"magnetic_order": "antiferromagnetic", "kind_of_order_is_decided_in_this_method": true, "net_moment_μB_per_formula_unit": 0.0, "site_moments_μB": {"Cu1": [0.7, -0.7], "Cu2": [0.7, -0.7], "O1": [0.06, -0.06], "O5": [0.06, -0.06], "O6": [0.06, -0.06], "O10": [0.06, -0.06]}, "list_of_orders": [{"order": "the ground state's order (spins opposed in all of the Cu1–Cu2 pairs at 3.03 Å, none at 3.65 Å, all of the Cu1–Cu1 pairs at 5.50 Å and none at 7.36 Å)", "energy_meV_per_magnetic_atom": -19.0}, {"order": "spins opposed in all of the Cu1–Cu2 pairs at 3.03 Å, half at 3.65 Å, all of the Cu1–Cu1 pairs at 5.50 Å and all at 7.36 Å", "energy_meV_per_magnetic_atom": -18.7}, {"order": "spins opposed in all of the Cu1–Cu2 pairs at 3.03 Å, half at 3.65 Å, none of the Cu1–Cu1 pairs at 5.50 Å and all at 7.36 Å", "energy_meV_per_magnetic_atom": -18.7}, {"order": "parallel spins", "energy_meV_per_magnetic_atom": 0}]}, "structure": {"cell": {"a": 5.699, "b": 10.233, "c": 7.365, "beta": 100.43}, "sites": [["Cu", "2a", 0.1624, 0, 0.4628], ["Cu", "2a", 0.3383, 0.2798, 0.5412], ["Ga", "2a", 0.187, 0.8177, 0.1434], ["Al", "2a", 0.3116, 0.4645, 0.8552], ["As", "2a", 0.1703, 0.7506, 0.7219], ["As", "2a", 0.3257, 0.5282, 0.2734], ["O", "2a", 0.0179, 0.422, 0.7601], ["O", "2a", 0.0947, 0.18, 0.378], ["O", "2a", 0.1183, 0.8486, 0.8933], ["O", "2a", 0.1269, 0.6463, 0.1941], ["O", "2a", 0.2104, 0.4441, 0.4327], ["O", "2a", 0.2908, 0.833, 0.5636], ["O", "2a", 0.3592, 0.6302, 0.8079], ["O", "2a", 0.3754, 0.4366, 0.0951], ["O", "2a", 0.409, 0.0991, 0.6279], ["O", "2a", 0.4928, 0.8639, 0.2382]], "relaxed_in": "r²SCAN", "starting_structure": "a calculated one from the Materials Project"}, "ground_state": {"method": "r²SCAN", "program": "dft", "energy_above_hull_meV_per_atom": 0}, "notes_on_the_results": {"notes": ["By their coarse meshes of k-points, the list's energies can be several meV off.", "Spins are opposed in all of the Cu1–Cu2 pairs at 3.05 Å and in none at 3.63 Å. The spins form alternating (120) layers, 1.2 to 2.6 Å apart.", "This is the lowest state found from 19 collinear starts. The list's distances and energies, per Cu, are from rougher runs with fewer k-points, on the structure relaxed from parallel spins. With the two compared states relaxed and with the full k-points, this state lies 21 meV per Cu below parallel spins. The list leaves out further states, from −18.4 up.", "Without a U, the gap in r²SCAN of a compound with moments on an open d shell can be several times too narrow."]}}